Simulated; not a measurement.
{"material": "amorphous Si₈₉Ge₁₁ oxide", "nominal_atomic_percent": {"Ge": 3.67, "O": 66.67, "Si": 29.67}, "how_its_cells_were_made": "The learned potential PET-MAD-S 1.6 cooled 6 melts of about 100 atoms (starting temperature 4400 to 4500 K) at 97 to 99 K/ps, with its pressure corrected to DFT's, to 45% of their starting temperature, and then to 300 K in a few ps. VASP, in r²SCAN+rVV10 without spin, then relaxed each glass's atoms and volume at 0 K. Springs kept the hot anions from pairing. So fast a quench leaves more disorder than a real glass has, and the composition may really crystallise or unmix.", "cell": "Number 5 of 6. One cell's values scatter about the glass's.", "atoms_in_the_cell": {"Ge": 3, "O": 66, "Si": 30}, "structure": {"method": "A learned potential's quench, last relaxed in r²SCAN+rVV10 by our DFT code.", "cubic_cell_side_angstrom": 11.512, "positions_angstrom": {"Ge": [[5.06, 2.74, 7.06], [5.46, 11.11, 10.51], [0.38, 0.45, 5.89]], "O": [[1.31, 0.67, 2.13], [8.8, 0.18, 3.09], [8.49, 9.5, 1.73], [0.12, 11.24, 4.32], [10.81, 6.92, 10.65], [8.16, 6.92, 7.07], [6.68, 11.06, 4.44], [4.55, 6.3, 4.79], [6.64, 10.31, 7.04], [10.36, 4.51, 6.08], [6.42, 8.19, 0.94], [7.21, 2.11, 4.07], [7.78, 8.74, 5.2], [1.68, 9.63, 2.61], [4.72, 10.03, 0.12], [2.07, 0.09, 6.11], [4.22, 10.33, 6.54], [10.64, 5.09, 0.96], [10.49, 4.66, 3.49], [1.97, 2.21, 4.13], [5.55, 1.1, 7.06], [3.47, 2.8, 6.32], [6.96, 8.42, 8.91], [2.87, 7.1, 6.64], [0.88, 7.02, 8.48], [9.13, 10.05, 8.56], [9.55, 6.73, 4.83], [9.16, 4.93, 10.35], [5.22, 3.34, 8.71], [9.36, 0.38, 0.56], [10.88, 10.39, 2.02], [4.01, 7.5, 0.2], [8.86, 10.95, 6.03], [1.9, 9.29, 7.37], [7.66, 2.29, 0.12], [2.54, 4.7, 4.57], [2.82, 9.29, 4.81], [6.47, 0.75, 2.0], [8.73, 2.45, 6.15], [11.38, 2.08, 6.2], [0.13, 4.65, 9.62], [5.6, 3.2, 1.42], [8.69, 6.84, 0.83], [9.59, 2.78, 1.79], [4.23, 5.46, 10.03], [5.31, 1.18, 11.2], [1.87, 6.27, 10.8], [8.59, 8.81, 10.8], [8.14, 4.52, 4.63], [4.45, 3.04, 3.88], [10.19, 2.56, 10.76], [3.27, 7.78, 9.16], [7.13, 10.81, 10.12], [11.15, 11.06, 7.19], [6.27, 3.55, 6.12], [3.07, 2.65, 1.74], [9.97, 3.18, 8.29], [2.5, 7.13, 3.33], [6.49, 5.81, 8.76], [10.06, 8.69, 6.52], [5.56, 7.48, 6.92], [4.01, 5.12, 2.42], [4.23, 8.87, 2.44], [4.7, 10.97, 8.97], [4.39, 5.22, 7.32], [0.62, 3.24, 2.06]], "Si": [[4.36, 6.54, 6.38], [3.1, 3.18, 4.8], [3.37, 6.77, 10.45], [5.1, 4.96, 8.77], [10.14, 3.03, 6.7], [1.73, 2.18, 2.5], [9.76, 5.99, 11.47], [4.32, 3.52, 2.32], [2.69, 10.11, 6.19], [7.28, 0.65, 3.41], [10.69, 3.94, 2.08], [6.81, 7.16, 7.92], [2.83, 8.73, 3.29], [5.27, 11.08, 7.46], [7.56, 3.14, 5.25], [8.02, 8.32, 0.72], [7.95, 9.54, 9.53], [9.63, 5.12, 4.76], [9.37, 10.86, 1.82], [10.23, 3.83, 9.74], [8.9, 7.76, 5.88], [0.54, 6.22, 9.87], [0.66, 10.87, 2.82], [9.22, 1.99, 0.41], [7.44, 10.27, 5.63], [2.19, 7.81, 7.93], [4.87, 8.65, 0.95], [3.38, 5.84, 3.75], [9.82, 10.19, 7.11], [6.26, 1.85, 0.81]]}}, "density": {"method": "The volume that VASP's r²SCAN+rVV10 gave after the learned potential's quench.", "known_error": "It was 4% from the measured density (root mean square) in 45 oxide glasses and dense films.", "g_per_cm3": 2.3}, "thermal_conductivity": {"method": "Calculated by the harmonic theory of Allen and Feldman, in r²SCAN+rVV10 without spin, by our plane-wave PAW DFT code. That relaxed the cell's atoms again at its volume, to 0.003 eV/Å, and found its force constants by perturbation theory, at 500 eV and Γ. They were interpolated to 4×4×4 wavevectors, with the long-ranged forces of the Born charges. A mode's diffusivity sums its couplings to the others by the heat flux, and we gave that sum's delta function a Gaussian's standard deviation of 1.5 meV, which is four spacings of the lower half of the modes. The modes have Bose–Einstein statistics, and the structure is frozen at every temperature. Anharmonicity, the long free paths of sound waves, any electrons' heat and a film's interfaces are left out.", "known_error": "It usually reads low, and it failed its check on films. For about 55 bulk oxide glasses at room temperature, it gave a median 0.8 of the measured value, and 0.65 to 1.1 for eight in ten. About a quarter of those were measured as diffusivities, which we multiplied by our own heat capacities. For 19 oxide and nitride films the median was 0.8 too, but that range was 0.5 to 1.6, and it predicted the changes between one laboratory's films no better than assuming none. In–Zn and In–Ga–Zn oxides read 0.45 to 0.75, and no oxide of Hf or Zr could be checked. Other temperatures are nearly unchecked, and the cold values can be much lower still, as Si₃N₄'s was at 100 K.", "cautions": ["Some of these results are doubtful; see the notes after them."], "at_300_k_w_per_m_k": 0.864, "along_x_y_and_z_at_300_k_w_per_m_k": [0.828, 0.954, 0.81], "by_temperature_w_per_m_k": {"100 K": 0.458, "150 K": 0.619, "200 K": 0.727, "250 K": 0.805, "300 K": 0.864, "400 K": 0.947, "500 K": 1.0, "600 K": 1.03}, "notes_on_the_results": {"cautions": ["In this cell, some interpolated modes away from Γ are imaginary, and are left out."]}}, "dielectric_response": {"method": "Perturbation theory in r²SCAN+rVV10 by our DFT code, on a shifted 2×2×2 mesh, with the ions' part from the harmonic modes at Γ. One soft mode can dominate that part in a cell.", "known_error": "These weren't themselves checked against measurements. In 356 oxide cells both constants were a median 2% above those of a method in VASP, whose static constant erred by about 25% against measured oxides. That one was 1.6 to 1.8 times too high for five of nine films with much La or Zr, and only 0.4 to 0.6 of the four highest measured constants, those of Nb₂O₅, SrTa₂O₆, LaLuO₃ and a bismuth borate.", "electronic_dielectric_constant": 2.14, "static_dielectric_constant": 3.75, "mean_born_charges_e": {"Ge": 3.23, "O": -1.58, "Si": 3.16}}, "run_times": ["r²SCAN+rVV10 relaxation, perturbation theory with a field and Allen–Feldman sums in our DFT code (99 atoms): 458 s on 16 vCPUs (AMD EPYC)."]}